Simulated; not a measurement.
{"formula": "MgTa2Rh3Sb3", "space_group": "Cc", "property": "Bader charges", "method": {"name": "r²SCAN, with Bader's analysis of the density", "program": "our DFT code", "known_error": "In our tests on over 100 crystals, our DFT code's and VASP's mean charges of an element differed by 0.01 e in the median, and by about 0.3 e at most, in perchlorates, where our DFT code's match a calculation with all the electrons."}, "notes": ["Sites are numbered by element in the order of the structure's list, and are given only where an element's atoms differ by 0.05 e or more.", "A Bader charge is not an oxidation state: in a salt it's usually smaller, and in an alloy it also counts how the atoms share the space.", "Our own script averages the atoms' charges, and gives any maximum of the density on a bond between two like atoms of a non-metal or metalloid to those atoms.", "The values leave out spin–orbit coupling."], "caution": "The crystal's structure or ground state is in some doubt; see the notes after the results.", "structure": {"cell": {"a": 7.571, "b": 13.094, "c": 7.573, "beta": 109.58}, "sites": [["Mg", "4a", 0, 0.0849, 0], ["Ta", "4a", 0.0025, 0.2511, 0.5051], ["Ta", "4a", 0.0049, 0.4169, 0.0051], ["Rh", "4a", 0.3646, 0.4068, 0.1146], ["Rh", "4a", 0.3725, 0.2406, 0.6366], ["Rh", "4a", 0.3957, 0.0835, 0.1365], ["Sb", "4a", 0.2441, 0.0784, 0.7566], ["Sb", "4a", 0.2508, 0.247, 0.2576], ["Sb", "4a", 0.2631, 0.419, 0.7482]], "relaxed_in": "r²SCAN", "starting_structure": "a calculated one from the Open Quantum Materials Database"}, "values": {"mean_charges_e": {"Mg": 1.63, "Ta": 1.44, "Rh": -1.31, "Sb": -0.2}, "charges_of_unlike_sites_e": {"Rh1": -1.34, "Rh2": -1.29, "Rh3": -1.29, "Sb1": -0.22, "Sb2": -0.21, "Sb3": -0.16}, "mean_basin_volumes_Å3": {"Mg": 6.0, "Ta": 15.6, "Rh": 21.6, "Sb": 25.0}}, "ground_state": {"method": "r²SCAN", "program": "our DFT code", "energy_above_hull_meV_per_atom": 0, "magnetic_order": "none"}, "notes_on_the_results": {"notes": ["The remaining notes are on the crystal's structure and ground state.", "Without spin–orbit coupling, a narrow gap in r²SCAN of a compound of Sb, Te, Hg or Tl can be too wide as well as too narrow."]}, "run_times": {"this_property": ["Our DFT code, r²SCAN single point with Bader charges (18 atoms, 96 k-points): 27 s on 16 vCPUs (AMD EPYC)."]}}